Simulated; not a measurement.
{"material": "amorphous SiO₂/largely crystalline HfO₂ with an oxide layer of 75% Yb and 25% Mg", "family": "dipole layers between amorphous silica and largely crystalline hafnia", "design": {"dopant": "Mg", "codopant": "Yb", "share": 75}, "added_cations_1e14_per_cm2": {"Mg": 1.81, "Yb": 5.44}, "method": "Learned potentials made this structure. NEP89 quenched the two films, and PET-MAD relaxed them, and then, with every mass set to 25 u, melted the middle of the stack at 5000 K, held it at 3200 K for 4.5 ps, cooled it to 1400 K in 9 ps and then to 100 K, and relaxed it. r²SCAN in VASP at 420 eV (PAW, Γ point, dipole correction) then relaxed it for up to 12 steps, towards 0.12 eV/Å. Atoms tagged 0 stayed where the potentials put them, and those tagged 2 moved as one body. A threshold shift is the vacuum step of a blank, which is the same stack with a layer of HfO₂, less this stack's. The learned potential is poor for open 4f shells, so it melted Lu in place of Yb, and only the DFT relaxation tells the two apart. There Yb is trivalent, with its 4f electrons held in the core, so their levels are left out of the gap. Our DFT code has no PAW file of Eu, Gd or Yb with 4f in the core, so VASP calculated these cells. The undoped ones are our DFT code's.", "check_against_measurements": "This method missed its check: for six elements, differences between mean shifts were 0.32 V off, where 0.25 was allowed and predicting no change gives 0.44. That supports a large change's direction, and not its size. The other quantities are unchecked. No measured shift was compared for Yb.", "limits": "There is no silicon channel, gate metal or fixed charge, and the layer was put at the interface by hand. The potentials have no explicit long-range electrostatics. PET-MAD's energies favour large dipoles more than r²SCAN's do, so it probably exaggerates differences between layers. The slab's free faces can set its gap. The melt's height is fixed by an assumed volume for each oxide, which the added thickness mostly repeats.", "note": "This is one small glass. Its step scatters from glass to glass by 0.6 to 1.2 V, depending on the layer, so only the mean of many is a prediction. A state's shares are of its weight inside VASP's PAW spheres, and another division would give other shares.", "zero_of_the_shifts": "The blank only adds HfO₂ to HfO₂, which should shift nothing, yet its vacuum step lies 0.26 ± 0.05 V from that of the stack with no layer, for an unknown cause. So the zero of these shifts is unsure by about that much, and those from the blank were mostly more negative than the measured ones.", "threshold_shift_of_all_cells_V": {"mean": -0.277, "standard_error": 0.067, "cells": 126, "mean_from_the_stack_with_no_layer": -0.003}, "r2SCAN": {"vacuum_step_hafnia_less_silica_eV": -0.762, "slab_gap_eV": 4.351, "highest_filled_state_shares": {"Si": 0.0, "O": 0.86, "Hf": 0.05, "Yb": 0.09, "Mg": 0.0}, "lowest_empty_state_shares": {"Si": 0.06, "O": 0.3, "Hf": 0.33, "Yb": 0.3, "Mg": 0.02}, "threshold_shift_V": -1.213, "largest_force_left_eV_per_angstrom": 0.1, "dopants": {"Mg": {"effective_coordination_number": 3.23, "oxygen_bond_angstrom": 1.938, "share_of_its_oxygens_on_Si": 0.67, "share_of_its_oxygens_on_Hf": 0.17}, "Yb": {"effective_coordination_number": 4.86, "oxygen_bond_angstrom": 2.19, "share_of_its_oxygens_on_Si": 0.38, "share_of_its_oxygens_on_Hf": 0.52}}, "Si_O_Si_bridges": 44, "oxygens_on_one_Si": 8, "O_O_bonds": 0}, "structure_from_the_learned_potentials": {"cell_angstrom": [10.5, 10.5, 29.0], "elements": "Si Si O O O Si O Si Si O O Si O O Si O O O O O O Si O O Si Si Si Si O O O Si O O O O Si O Si O O O O O Si O O O Si O O Si O Si O O Si O O O Si O Si O O O O O Si O Si O O O O Hf O Hf O Hf O O Hf O Hf Hf O O Hf O O O Hf O Hf O Hf O O O Hf O Hf O Hf Hf O Hf O O O O O O O O O O O O Hf O O O O Hf Hf O O Hf O O O Hf Hf Hf O Hf O O Hf O O O O Yb O Yb Yb O O Mg O Yb O O Yb O O Mg O O Yb", "tags": "0110110001000111101101101011110110011101111111001001001110100000110001002121111122221222211212122111112211122121112121212212121212222122211122111111111111111111111", "positions_angstrom": [[5.265, 9.789, 6.313], [7.456, 5.878, 9.342], [3.23, 5.209, 12.486], [4.364, 3.748, 6.718], [10.108, 6.936, 14.82], [1.779, 5.819, 12.304], [2.082, 4.79, 7.368], [4.171, 7.804, 8.326], [0.012, 1.104, 7.04], [2.857, 9.855, 12.571], [4.382, 6.175, 8.046], [0.307, 8.926, 6.048], [2.952, 1.602, 7.523], [8.641, 10.317, 11.372], [9.434, 8.909, 11.329], [9.962, 3.133, 14.125], [7.552, 7.55, 14.685], [5.263, 8.869, 7.69], [8.624, 5.543, 10.434], [0.802, 9.274, 14.304], [6.665, 4.502, 8.838], [5.666, 8.249, 10.679], [1.795, 2.944, 9.24], [0.81, 10.486, 6.151], [0.235, 8.292, 15.556], [8.231, 9.89, 6.285], [1.55, 8.946, 12.825], [8.73, 6.935, 13.808], [9.958, 3.747, 11.492], [1.325, 1.364, 12.713], [0.596, 0.721, 8.538], [7.226, 0.47, 10.894], [9.448, 8.884, 16.324], [3.448, 6.298, 5.677], [4.139, 8.991, 5.387], [8.978, 7.863, 12.501], [2.627, 0.892, 11.912], [7.448, 1.789, 9.902], [2.056, 1.378, 8.856], [5.471, 7.996, 12.216], [9.329, 8.251, 9.872], [8.896, 3.74, 16.277], [6.512, 7.018, 9.97], [5.737, 3.142, 13.699], [10.116, 4.921, 10.361], [3.936, 1.785, 12.301], [1.498, 8.148, 5.257], [10.365, 4.466, 8.844], [9.895, 4.248, 13.013], [6.758, 9.815, 5.626], [2.825, 8.132, 7.468], [6.383, 3.052, 9.63], [8.307, 6.558, 8.137], [2.994, 7.885, 5.86], [4.204, 8.127, 9.897], [2.608, 0.736, 10.256], [5.461, 2.355, 12.335], [8.932, 0.849, 6.677], [0.49, 9.196, 11.653], [9.318, 9.075, 5.359], [3.603, 5.219, 6.938], [0.397, 2.699, 6.929], [4.455, 2.186, 7.324], [5.073, 0.924, 6.487], [5.754, 3.375, 11.086], [0.888, 5.83, 10.916], [5.297, 2.321, 8.723], [10.45, 8.149, 7.466], [1.056, 3.74, 8.038], [6.35, 9.715, 10.331], [9.045, 8.014, 8.296], [8.076, 9.159, 7.718], [2.089, 5.676, 23.683], [3.801, 9.8, 18.082], [9.084, 5.675, 23.68], [8.987, 8.679, 18.384], [5.623, 3.697, 16.248], [3.775, 5.741, 19.564], [0.365, 9.642, 18.344], [7.346, 0.768, 19.554], [9.078, 2.866, 23.739], [2.083, 0.425, 23.689], [0.336, 1.717, 23.317], [0.34, 0.463, 21.734], [9.039, 3.338, 18.244], [9.091, 9.554, 22.22], [9.089, 0.426, 23.691], [0.335, 3.19, 21.931], [3.837, 6.965, 23.315], [9.114, 1.796, 19.73], [5.608, 7.028, 19.858], [5.586, 8.115, 23.742], [7.34, 5.993, 19.604], [5.582, 0.425, 23.676], [2.184, 8.538, 18.373], [7.344, 0.458, 21.733], [2.087, 4.303, 22.212], [9.126, 4.513, 20.067], [2.058, 4.592, 20.146], [7.298, 4.604, 18.243], [5.599, 3.35, 18.256], [5.616, 9.803, 19.998], [9.082, 4.3, 22.214], [7.322, 5.712, 21.733], [0.379, 5.666, 19.665], [3.9, 0.703, 19.622], [2.102, 3.902, 15.806], [5.58, 4.305, 22.216], [2.089, 2.867, 23.74], [9.268, 7.038, 19.491], [2.087, 8.117, 23.741], [0.297, 2.132, 17.852], [2.197, 9.81, 20.087], [5.607, 1.855, 19.789], [7.341, 8.436, 21.93], [2.198, 1.792, 19.442], [5.582, 5.673, 23.694], [8.936, 9.792, 20.065], [3.824, 0.456, 21.728], [2.068, 7.395, 12.823], [5.587, 9.547, 22.212], [5.579, 2.865, 23.74], [3.867, 7.254, 18.11], [3.838, 8.432, 21.923], [7.26, 7.364, 17.916], [3.832, 1.716, 23.309], [2.277, 2.675, 17.436], [3.834, 3.18, 21.915], [5.51, 4.556, 20.037], [7.336, 6.965, 23.317], [0.34, 8.436, 21.92], [0.341, 5.713, 21.728], [7.329, 3.185, 21.921], [0.409, 0.773, 19.558], [0.339, 6.969, 23.311], [2.088, 9.553, 22.214], [3.841, 5.709, 21.732], [5.542, 8.46, 18.4], [2.196, 1.159, 15.971], [1.846, 7.052, 19.586], [7.332, 1.719, 23.311], [9.092, 8.115, 23.743], [4.16, 1.757, 17.679], [7.38, 9.915, 17.961], [0.168, 4.858, 17.856], [7.298, 2.52, 15.36], [5.479, 8.788, 16.304], [7.451, 9.768, 15.63], [4.156, 4.222, 14.809], [6.014, 0.805, 15.428], [0.758, 5.116, 13.371], [6.03, 6.978, 15.757], [8.701, 5.337, 13.413], [4.193, 0.204, 16.141], [4.676, 6.161, 14.749], [6.492, 1.092, 12.206], [0.149, 4.786, 15.734], [7.353, 2.097, 17.858], [3.7, 4.27, 18.154], [4.245, 6.845, 13.026], [8.79, 0.812, 15.025], [1.423, 7.894, 16.542], [0.37, 1.23, 14.615]]}, "structure_after_r2SCAN": {"cell_angstrom": [10.5, 10.5, 29.0], "elements": "Si Si O O O Si O Si Si O O Si O O Si O O O O O O Si O O Si Si Si Si O O O Si O O O O Si O Si O O O O O Si O O O Si O O Si O Si O O Si O O O Si O Si O O O O O Si O Si O O O O Hf O Hf O Hf O O Hf O Hf Hf O O Hf O O O Hf O Hf O Hf O O O Hf O Hf O Hf Hf O Hf O O O O O O O O O O O O Hf O O O O Hf Hf O O Hf O O O Hf Hf Hf O Hf O O Hf O O O O Yb O Yb Yb O O Mg O Yb O O Yb O O Mg O O Yb", "tags": "0110110001000111101101101011110110011101111111001001001110100000110001002121111122221222211212122111112211122121112121212212121212222122211122111111111111111111111", "positions_angstrom": [[5.265, 9.789, 6.313], [7.446, 5.883, 9.338], [3.269, 5.266, 12.385], [4.364, 3.748, 6.718], [10.122, 6.946, 14.728], [1.804, 5.854, 12.242], [2.082, 4.79, 7.368], [4.171, 7.804, 8.326], [0.012, 1.104, 7.04], [2.878, 9.883, 12.548], [4.382, 6.175, 8.046], [0.307, 8.926, 6.048], [2.952, 1.602, 7.523], [8.633, 10.325, 11.353], [9.455, 8.932, 11.298], [10.027, 3.137, 14.08], [7.545, 7.522, 14.597], [5.263, 8.869, 7.69], [8.61, 5.542, 10.429], [0.793, 9.297, 14.234], [6.665, 4.502, 8.838], [5.672, 8.275, 10.656], [1.798, 2.945, 9.236], [0.81, 10.486, 6.151], [0.224, 8.304, 15.464], [8.231, 9.89, 6.285], [1.563, 8.974, 12.77], [8.74, 6.927, 13.736], [9.986, 3.736, 11.443], [1.314, 1.371, 12.681], [0.596, 0.721, 8.538], [7.223, 0.48, 10.863], [9.423, 8.901, 16.199], [3.448, 6.298, 5.677], [4.139, 8.991, 5.387], [9.009, 7.875, 12.453], [2.632, 0.917, 11.9], [7.46, 1.803, 9.881], [2.056, 1.378, 8.856], [5.498, 8.046, 12.198], [9.331, 8.257, 9.857], [8.892, 3.795, 16.173], [6.499, 7.03, 9.948], [5.751, 3.19, 13.65], [10.11, 4.94, 10.344], [3.915, 1.833, 12.318], [1.498, 8.148, 5.257], [10.365, 4.466, 8.844], [9.948, 4.237, 12.961], [6.758, 9.815, 5.626], [2.825, 8.132, 7.468], [6.388, 3.058, 9.616], [8.307, 6.558, 8.137], [2.994, 7.885, 5.86], [4.196, 8.141, 9.894], [2.637, 0.752, 10.247], [5.45, 2.376, 12.31], [8.932, 0.849, 6.677], [0.515, 9.226, 11.589], [9.318, 9.075, 5.359], [3.603, 5.219, 6.938], [0.397, 2.699, 6.929], [4.455, 2.186, 7.324], [5.073, 0.924, 6.487], [5.736, 3.385, 11.056], [0.875, 5.868, 10.877], [5.297, 2.321, 8.723], [10.45, 8.149, 7.466], [1.056, 3.74, 8.038], [6.352, 9.731, 10.278], [9.045, 8.014, 8.296], [8.076, 9.159, 7.718], [2.071, 5.748, 23.513], [3.784, 9.838, 17.95], [9.067, 5.748, 23.51], [8.966, 8.732, 18.243], [5.642, 3.749, 16.162], [3.749, 5.786, 19.413], [0.34, 9.682, 18.202], [7.334, 0.816, 19.402], [9.06, 2.938, 23.569], [2.066, 0.497, 23.519], [0.318, 1.789, 23.147], [0.322, 0.536, 21.564], [9.033, 3.385, 18.122], [9.074, 9.627, 22.05], [9.072, 0.499, 23.521], [0.317, 3.262, 21.761], [3.819, 7.038, 23.145], [9.102, 1.839, 19.576], [5.606, 7.086, 19.71], [5.568, 8.188, 23.572], [7.328, 6.044, 19.446], [5.564, 0.497, 23.506], [2.166, 8.588, 18.254], [7.327, 0.53, 21.563], [2.07, 4.375, 22.042], [9.119, 4.571, 19.92], [2.04, 4.652, 19.987], [7.29, 4.63, 18.129], [5.593, 3.393, 18.147], [5.598, 9.862, 19.848], [9.064, 4.373, 22.044], [7.305, 5.784, 21.563], [0.361, 5.725, 19.524], [3.896, 0.752, 19.474], [2.111, 3.928, 15.727], [5.562, 4.377, 22.046], [2.071, 2.94, 23.57], [9.247, 7.075, 19.293], [2.069, 8.19, 23.571], [0.289, 2.154, 17.708], [2.174, 9.865, 19.933], [5.597, 1.9, 19.652], [7.323, 8.508, 21.76], [2.187, 1.822, 19.3], [5.564, 5.746, 23.524], [8.926, 9.846, 19.913], [3.807, 0.528, 21.558], [2.063, 7.421, 12.784], [5.57, 9.619, 22.042], [5.562, 2.938, 23.57], [3.844, 7.305, 17.999], [3.82, 8.504, 21.752], [7.215, 7.396, 17.748], [3.814, 1.788, 23.139], [2.273, 2.703, 17.335], [3.816, 3.252, 21.745], [5.489, 4.623, 19.885], [7.318, 7.037, 23.147], [0.322, 8.508, 21.75], [0.323, 5.785, 21.558], [7.312, 3.258, 21.751], [0.388, 0.814, 19.4], [0.322, 7.041, 23.141], [2.071, 9.626, 22.044], [3.823, 5.781, 21.561], [5.515, 8.508, 18.273], [2.188, 1.186, 15.887], [1.81, 7.104, 19.439], [7.314, 1.791, 23.141], [9.074, 8.188, 23.573], [4.158, 1.8, 17.55], [7.366, 9.951, 17.821], [0.173, 4.86, 17.746], [7.291, 2.555, 15.295], [5.464, 8.831, 16.18], [7.422, 9.789, 15.5], [4.16, 4.252, 14.774], [6.011, 0.846, 15.304], [0.811, 5.114, 13.309], [6.053, 6.994, 15.726], [8.751, 5.33, 13.339], [4.192, 0.236, 16.011], [4.684, 6.185, 14.71], [6.455, 1.096, 12.159], [0.166, 4.817, 15.647], [7.34, 2.14, 17.728], [3.697, 4.307, 18.024], [4.282, 6.866, 12.988], [8.773, 0.852, 14.976], [1.407, 7.906, 16.451], [0.352, 1.24, 14.589]]}, "run_times": ["melt and quench of 2 cells with the learned potential PET-MAD, 64 runs (163 atoms): 2,110 to 5,695 s each on 4 vCPUs (AMD EPYC, Intel Xeon).", "r²SCAN relaxation in VASP, 128 runs (163 atoms): 940 to 15,876 s each on 16 vCPUs (AMD EPYC, Intel Xeon).", "HSE06 single point in VASP, 4 runs (163 atoms): 1,570 to 2,206 s each on 16 vCPUs (AMD EPYC)."]}